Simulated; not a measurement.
{"formula": "Zn4P6N12S", "space_group": "I-43m", "property": "point defect", "of": {"defect": "interstitial S"}, "method": {"name": "r²SCAN supercell at one k-point, searched from several starting structures in PBEsol, relaxed in VASP, given its energies by single points in our DFT code, corrected for its size, and set against HSE06's band edges", "program": "VASP 6.6.1 for the supercells' structures, with our DFT code for their energies, our DFT code for the band edges and the permittivity, and pydefect 0.10.1 for the correction", "known_error": "This sort of defect wasn't checked systematically, but donors' levels deeper than 0.1 eV were 0.4 eV from measured ones on average, and anion vacancies' 0.6 eV; formation energies were 0.5 eV off for Schottky and Frenkel pairs, nearly all in halides, and a like calculation of neutral oxygen vacancies was 0.8 eV off. All those tests but the oxygen vacancies' had VASP's energies for the supercells, and not our DFT code's. The cells weren't relaxed again in our DFT code, which would usually change the energies only slightly. A capture's relaxation and emission peak are more sensitive to that."}, "notes": ["The remaining notes are on the crystal's structure and ground state.", "The gap in r²SCAN is typically 20 to 30% too narrow, by our tests."], "caution": "Some of these results are doubtful; see the notes after them.", "values": {"host_band_gap_eV": 5.83, "stable_charges": [2, 1, 0, -1, -2], "transition_levels": [{"charges": "+2/+1", "above_valence_band_eV": 0.39, "below_conduction_band_eV": 5.44}, {"charges": "+1/0", "above_valence_band_eV": 1.4, "below_conduction_band_eV": 4.42}, {"charges": "0/-1", "above_valence_band_eV": 4.06, "below_conduction_band_eV": 1.77}, {"charges": "-1/-2", "above_valence_band_eV": 4.9, "below_conduction_band_eV": 0.92}], "formation_energy_with_fermi_level_at_valence_band_top_eV": {"+2": 1.31, "+1": 1.7, "0": 3.1, "-1": 7.16, "-2": 12.06}, "formation_energy_with_fermi_level_in_mid_gap_eV": 3.1, "growth_for_these_energies": {"chemical_potentials_from_elements_at_0_K_eV": {"S": -0.97}, "in_equilibrium_with": ["elemental P", "solid ZnS from the Materials Project", "solid ZnP₂ from the Materials Project"]}, "opposite_growth": {"chemical_potentials_from_elements_at_0_K_eV": {"S": -1.77}, "in_equilibrium_with": ["solid ZnS from the Materials Project", "solid ZnP₂ from the Materials Project", "solid Zn₃P₂ from the Materials Project"], "adds_to_formation_energy_eV": 0.8}, "unpaired_electrons": {"+2": 2, "+1": 1, "0": 0, "-1": 1, "-2": 0}, "capture_of_a_carrier": {"charge_before": -1, "captures": "hole", "zero_phonon_line_eV": 4.06, "relaxation_energy_eV": null, "mean_phonon_energy_meV": null, "huang_rhys_factor": null, "classical_barrier_to_nonradiative_capture_eV": null, "emission_peak_if_radiative_eV": null, "emission_width_at_300_K_eV": null}}, "structure": {"cell": {"a": 8.176}, "sites": [["Zn", "8c", 0.1658, 0.1658, 0.1658], ["P", "12d", 0.25, 0.5, 0], ["N", "24g", 0.1401, 0.1401, 0.41], ["S", "2a", 0, 0, 0]], "relaxed_in": "r²SCAN", "starting_structure": "a calculated one from the Materials Project"}, "ground_state": {"method": "r²SCAN", "program": "our DFT code", "energy_above_hull_meV_per_atom": 0, "magnetic_order": "none"}, "notes_on_the_results": {"notes": ["Charges from +2 to −2 were calculated, in a supercell of 92 atoms whose images lie 11.6 Å apart. There, at one mean-value k-point, away from Γ, VASP relaxed 24 defect structures with PBEsol, and then, with r²SCAN, the best at each charge that the defect held. A relaxation stops, often at its first step in the second functional, once it is predicted to gain under 4 meV more in the first or 8 meV in the second, and that gain is counted. One that runs out of steps may have up to 50 meV left. The size correction (after Kumagai and Oba) uses a static permittivity of 8.1.", "Aligned by the mean electrostatic potential, HSE06's valence-band top lies 0.68 eV below r²SCAN's, and its conduction-band bottom 0.34 eV above r²SCAN's, whose gap is 4.81 eV with the supercell's settings. Unless it is said below, a deep level stays put while those edges move, so its depth changes by that edge's shift.", "The formation energies and levels are from single points in our DFT code with r²SCAN, at the same k-point, on the structures that VASP relaxed: the perfect cell's and the defect's at charges of +2, +1, 0, −1 and −2, and also as the trapped hole distorts it. The elements' energies are our DFT code's too, as the chemical potentials are. The structures, the spins, the orbitals that decide which states count and the relaxation that follows a capture are VASP's. So are r²SCAN's own gap and band edges above, and the energy by which the perfect crystal traps a carrier, which therefore compares only roughly with the energies here.", "At a charge of −2, it has 4 Zn at 2.32 to 2.46 Å, 1 S at 2.74 Å and 3 N at 2.78 Å. At a charge of −1, with one unpaired electron and 87% of the atoms' spin on two S, it has 3 Zn at 2.18 to 2.36 Å and 1 S at 2.60 Å, and one S atom has moved 1.4 Å away from it. At a charge of 0, it has 1 S at 2.08 Å and 2 Zn at 2.23 to 2.37 Å, and one S atom has moved 1.2 Å away from it. At a charge of +1, with one unpaired electron and 79% of the atoms' spin on two S, it has 1 S at 1.98 Å and 1 Zn at 2.30 Å, and one S atom has moved 1.1 Å away from it. At a charge of +2, with two unpaired electrons and 65% of the atoms' spin on two S, it has 1 S at 1.92 Å, and one S atom has moved 1.1 Å away from it.", "By these energies the crystal can't form from N₂ at 1000 K and 1 bar (−1.03 eV for N), so the growth that needs the least of that gas is taken, whether or not it is the best. From its element at 0 K, whatever else that would form, it costs 0.97 eV less.", "At a charge of −1 the defect can capture a hole from the valence-band top, which frees 4.06 eV. The energy that the atoms then give to phonons is too sensitive to the small forces that were left on the initial structure, so it isn't given, and nor is what follows from it. Any error in HSE06's gap passes into these energies. The hole is taken from its band's edge, though by this method it first traps itself in this crystal, by perhaps 0.22 eV, which would lower the zero-phonon line by as much.", "The level (+2/+1) lies inside r²SCAN's own valence band, and would leave the gap if it moved with that edge to HSE06's. Each charge's spin was chosen at a k-point that splits degenerate levels, and in PBEsol unless another came close there, so a higher one may be the true one. Only its likeliest places were calculated, so a lower one may have been missed. Only the nearest neighbours are listed, so longer bonds may be left out. HSE06 often makes so wide a gap too narrow, by a few tenths of an eV or, in the widest, by over 2 eV, so levels may lie further from one edge or both than is given, and one just inside the true gap may be missed. The edges' error also passes into the formation energies of charged states, and of those with a shallow or localised carrier."]}, "run_times": {"this_property": ["Our DFT code, r²SCAN single point (23 atoms, 32 k-points): 10 s on 4 vCPUs (AMD EPYC).", "Our DFT code, HSE06 single point with band energies (23 atoms, 3×3×3 k-mesh, bands at 4 k-points): 62 s on 16 vCPUs (AMD EPYC).", "Our DFT code, r²SCAN single point with band energies (23 atoms, 4×4×4 k-mesh, bands at 4 k-points): 13 s on 4 vCPUs (AMD EPYC).", "Our DFT code, r²SCAN DFPT Γ-point phonons, permittivity and Born charges with their ground state (23 atoms, 32 k-points, further k-points of its own for the field's response): 43 s on 16 vCPUs (AMD EPYC).", "pydefect, finite-size charge corrections, 28 runs: 2 to 5 s each on 4 vCPUs, summing to 62 s.", "Our DFT code, r²SCAN single point, 7 runs (1 k-point): from 53 s (93 atoms, charged cell) to 2.0 min (93 atoms, spin-polarised, charged cell) on 4 vCPUs (Intel Xeon), summing to 9.8 min.", "Our DFT code, r²SCAN single point with band energies (23 atoms, 4×4×4 k-mesh, bands at 14 k-points): 34 s on 4 vCPUs (Intel Xeon).", "Its runs, timed or not, include those on the perfect crystal, and any on an element, but not those behind its hull of competing phases."]}}